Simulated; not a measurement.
{"reaction": "LaCp2(CF3) → LaCp2 + CF3", "what": "Loss of CF3 from bis(cyclopentadienyl)(trifluoromethyl)lanthanum as a radical, in the gas", "ligands": {"Cp": "cyclopentadienyl", "CF3": "trifluoromethyl"}, "about": "Each species is calculated as one uncharged molecule in vacuum, in its lowest form found, whatever its form in a real solid, liquid or vapour. Molecules are chosen to fill series, and some have never been made.", "series": ["Loss of CF3 from MCp2(CF3) as a radical, in the gas", "Loss of X from LaCp2X as a radical, in the gas", "Loss of CF3 from La(CF3)Z2 as a radical, in the gas"], "method": {"program": "The DFT code, in Gaussian basis sets, with all electrons and scalar relativity (X2C).", "structures": "Shapes, conformers and spins were searched with the learned potential OrbMol-v2. The lowest few of each spin were then relaxed in PBE0-D3(BJ), which also gave the harmonic vibrations. That used x2c-TZVPPall on C and H, and the energies' basis on other atoms.", "energies": "Single points on those structures, each with a search for lower electronic states, in x2c-TZVPPall (quadruple zeta from K on) with added diffuse functions, and with no counterpoise correction. Open shells are unrestricted, and so is a singlet where that lowers it. Each species has the spin that is lowest in ωB97M-V, which is the main method. ωB97M(2) is a double hybrid. Its second-order term can fail badly for a partly filled d shell, above all in the first row.", "CCSD(T)": "On restricted Hartree–Fock orbitals, in x2c-TZVPPall, plus MP2's change on going to x2c-QZVPPall with added diffuse functions. Hf to Hg instead have cc-pwCVTZ-PP and cc-pwCVQZ-PP, with core potentials. The valence is correlated, with any shells just under it, and the rest is frozen. It isn't extrapolated to a complete basis.", "thermal_terms": "An ideal gas at 1 bar, of rigid rotors with PBE0-D3(BJ)'s unscaled harmonic vibrations. The entropy of modes under about 100 cm⁻¹ is damped by Grimme's formula. Only one conformer counts, so entropies and free energies of floppy molecules are rough. All the methods share these terms, and the spin–orbit shift.", "charges_and_bond_orders": "Intrinsic charges and spin populations come from the DFT code's own form of intrinsic atomic orbitals, and bond orders are Wiberg–Mayer indices in similar orbitals.", "spin_orbit_coupling": "Its shift is that of self-consistent two-component PBE0, in a triple-zeta basis with spin–orbit core potentials on heavy atoms. A light degenerate radical has its first-order lowering instead, and a free F, Cl or Br atom has its hydride's shift plus that lowering (an atom's from the DFT code's built-in PBE atom)."}, "check_against_measurements": "This reaction counts as unchecked, as the check had too few cases like it. On 30 measured transition metals' bond enthalpies (nearly all to F, Cl or methyl, and none of them to Zr or Hf), ωB97M-V is off by a mean of 18 kJ/mol (4.8%), and passes the marks that were set beforehand.", "check_of_the_search": "Of 139 random reactions that were searched again, with 2.5 times the effort and other random starts, 0 of 263 species and 2 of 32 saddles came out over 4 kJ/mol lower. The largest fall in a barrier was 41 kJ/mol (13%). The reaction enthalpies moved by a mean of 0.1 kJ/mol (0.04%). That leaves out 1 whose repeat hadn't ended.", "doubts": ["Some of these results are doubtful; see the notes after them."], "products_less_reactants": {"enthalpy_at_298_K_kJ_per_mol": {"ωB97M-V": 358.0, "PBE0-D3(BJ)": 312.6, "r²SCAN-D4": 314.9, "ωB97M(2)": 341.7, "CCSD(T)": 347.5}, "its_parts_kJ_per_mol": {"ωB97M-V electronic energy": 360.6, "spin–orbit shift": -0.2, "PBE0-D3(BJ) zero-point energy": -0.4, "heating to 298 K": -1.9}, "ωB97M-V_Gibbs_energy_at_1_bar_kJ_per_mol": {"298 K": 305, "500 K": 267, "700 K": 229}, "D3(BJ)_dispersion's_part_of_PBE0's_value_kJ_per_mol": 10.8}, "the_broken_bond_in_PBE0-D3(BJ)": {"ligand": "CF3", "distances_Å": {"La–C": 2.55}, "bond_order": 0.61, "relaxed_force_constant_N_per_m": 120, "ligand's_intrinsic_charge_e": -0.45, "ligand's_Bader_charge_e": -0.75, "electronic_energy_to_part_the_unrelaxed_fragments_kJ_per_mol": 407, "their_relaxation_afterwards_kJ_per_mol": {"the rest": -1, "the ligand": -90}}, "ceilings_on_the_rate": {"method": "A rough ceiling, as no path was searched: the equilibrium constant, times the rate at which the two products would rejoin if every collision of hard spheres 5 Å across did so, and at most kT/h. A barrier to rejoining, a change of spin or the need to line up makes the real rate lower, perhaps by powers of ten. It's the forward rate alone, in the high-pressure limit, so a small molecule at a reactor's pressure can be far slower, and a surface far faster. The rates aren't checked against measurements, and an error of 10 kJ/mol changes one 8-fold at 300 °C. The methods share their entropies, whose error can be tenfold too, and isn't in the spread.", "200 °C": {"log10_of_the_rate_per_s": {"ωB97M-V": -20.3, "PBE0-D3(BJ)": -15.2, "r²SCAN-D4": -15.5, "ωB97M(2)": -18.5, "CCSD(T)": -19.1}, "spread_across_methods_in_powers_of_ten": 5.0, "in_ωB97M-V": {"set_by": "the products' parting", "ΔH_kJ_per_mol": 355, "log10_of_the_prefactor_of_exp(−ΔH/RT)_per_s": 18.9}}, "300 °C": {"log10_of_the_rate_per_s": {"ωB97M-V": -13.4, "PBE0-D3(BJ)": -9.2, "r²SCAN-D4": -9.4, "ωB97M(2)": -11.9, "CCSD(T)": -12.4}, "spread_across_methods_in_powers_of_ten": 4.1, "in_ωB97M-V": {"set_by": "the products' parting", "ΔH_kJ_per_mol": 353, "log10_of_the_prefactor_of_exp(−ΔH/RT)_per_s": 18.8}}, "400 °C": {"log10_of_the_rate_per_s": {"ωB97M-V": -8.5, "PBE0-D3(BJ)": -5.0, "r²SCAN-D4": -5.2, "ωB97M(2)": -7.2, "CCSD(T)": -7.7}, "spread_across_methods_in_powers_of_ten": 3.5, "in_ωB97M-V": {"set_by": "the products' parting", "ΔH_kJ_per_mol": 351, "log10_of_the_prefactor_of_exp(−ΔH/RT)_per_s": 18.7}}}, "species": [{"species": "LaCp2(CF3)", "name": "bis(cyclopentadienyl)(trifluoromethyl)lanthanum", "formula": "C11H10F3La", "spin": "singlet", "starts_relaxed": {"by the learned potential": 32, "by DFT, until clearly higher": 3}, "in_PBE0-D3(BJ)": {"bonds_to_the_centre": [{"ligand": "Cp", "count": 2, "binds": "by 5 of its 5 possible donor atoms", "distances_Å": {"La–C": [2.76, 2.771, 2.779, 2.792, 2.796]}, "sum_of_those_bonds'_orders": 1.15, "ligand's_intrinsic_charge_e": -0.34}, {"ligand": "CF3", "count": 1, "distances_Å": {"La–C": 2.55}, "bond_order": 0.61, "relaxed_force_constant_N_per_m": 120, "ligand's_intrinsic_charge_e": -0.45}], "angles_degrees": {"C–La–Cp": [105, 106], "Cp–La–Cp": [130]}, "centre's_charge_e": {"intrinsic": 1.13, "Bader": 1.92}, "dipole_moment_D": 3.99, "highest_filled_level_eV": -6.76, "orbital_gap_eV": 5.28, "zero_point_energy_kJ_per_mol": 469.3, "entropy_at_298_K_J_per_mol_K": 527, "strongest_harmonic_infrared_bands_[cm⁻¹,km/mol]": [[724, 75], [793, 316], [800, 110], [1092, 155], [1195, 224]], "atoms_Å": "La 0.000 0.000 0.000; C 2.045 -0.931 1.657; C 2.646 -0.818 0.385; C 2.724 0.549 0.061; C 2.167 1.283 1.129; C 1.749 0.368 2.118; H 1.871 -1.851 2.198; H 2.996 -1.634 -0.230; H 3.136 0.960 -0.849; H 2.096 2.359 1.191; H 1.303 0.620 3.069; C -1.446 2.361 -0.007; C -2.254 1.471 -0.743; C -2.748 0.499 0.145; C -2.251 0.791 1.435; C -1.451 1.947 1.340; H -0.931 3.224 -0.406; H -2.447 1.522 -1.805; H -3.414 -0.314 -0.111; H -2.474 0.247 2.343; H -0.943 2.437 2.158; F 1.611 -0.104 -3.126; C 0.447 0.133 -2.507; F -0.030 -1.268 -2.179; F -0.404 0.501 -3.473"}}, {"species": "LaCp2", "name": "bis(cyclopentadienyl)lanthanum", "formula": "C10H10La", "spin": "doublet", "⟨S²⟩_in_ωB97M-V": 0.751, "starts_relaxed": {"by the learned potential": 32, "by DFT, until clearly higher": 2}, "in_PBE0-D3(BJ)": {"bonds_to_the_centre": [{"ligand": "Cp", "count": 1, "binds": "by 5 of its 5 possible donor atoms", "distances_Å": {"La–C": [2.745, 2.759, 2.76, 2.773, 2.783]}, "sum_of_those_bonds'_orders": 1.26, "ligand's_intrinsic_charge_e": -0.35}, {"ligand": "Cp", "count": 1, "binds": "by 5 of its 5 possible donor atoms", "distances_Å": {"La–C": [2.728, 2.752, 2.758, 2.793, 2.802]}, "sum_of_those_bonds'_orders": 1.25, "ligand's_intrinsic_charge_e": -0.35}], "angles_degrees": {"Cp–La–Cp": [129]}, "centre's_charge_e": {"intrinsic": 0.71, "Bader": 1.33}, "centre's_intrinsic_spin_population": 0.95, "dipole_moment_D": 2.79, "highest_filled_level_eV": -3.16, "orbital_gap_eV": 1.9, "zero_point_energy_kJ_per_mol": 436.6, "entropy_at_298_K_J_per_mol_K": 441, "strongest_harmonic_infrared_bands_[cm⁻¹,km/mol]": [[261, 32], [764, 126], [778, 149], [796, 33], [1033, 91]], "atoms_Å": "La 0.000 0.000 0.000; C 1.328 -2.401 0.289; C 1.629 -1.962 -1.016; C 0.455 -2.049 -1.793; C -0.576 -2.543 -0.972; C -0.040 -2.754 0.316; H 2.026 -2.481 1.109; H 2.596 -1.629 -1.365; H 0.362 -1.790 -2.837; H -1.592 -2.738 -1.283; H -0.574 -3.156 1.167; C 0.038 2.046 -1.839; C -0.129 2.722 -0.611; C 1.061 2.590 0.130; C 1.968 1.827 -0.629; C 1.338 1.495 -1.848; H -0.683 1.994 -2.641; H -1.011 3.268 -0.305; H 1.253 3.006 1.110; H 2.974 1.563 -0.339; H 1.782 0.935 -2.658"}}, {"species": "CF3", "name": "trifluoromethyl radical", "formula": "CF3", "smiles": "F[C](F)F", "spin": "doublet", "⟨S²⟩_in_ωB97M-V": 0.752}], "notes_on_the_results": {"doubts": ["CCSD(T) is unsure for LaCp2, whose T1 diagnostic is 0.070."]}, "run_times": ["search over shapes, conformers and spins, with the learned potential OrbMol-v2, 3 runs (4 to 25 atoms): 13 to 219 s each on 4 vCPUs (AMD EPYC).", "PBE0-D3(BJ) relaxations and vibrations, in the DFT code, 2 runs (21 to 25 atoms): 525 to 1,066 s each on 16 vCPUs (AMD EPYC).", "single points in four functionals, with PBE0's charges and bond orders, in the DFT code, 2 runs (21 to 25 atoms): 224 to 377 s each on 16 vCPUs (AMD EPYC).", "PBE0-D3(BJ) relaxations and vibrations, in the DFT code (4 atoms): 25 s on 4 vCPUs (AMD EPYC).", "single points in four functionals, with PBE0's charges and bond orders, in the DFT code (4 atoms): 10 s on 4 vCPUs (AMD EPYC).", "PBE0 single points without and with spin–orbit coupling, in the DFT code, 2 runs (21 to 25 atoms): 55 to 123 s each on 8 vCPUs (AMD EPYC).", "CCSD(T) in a triple-zeta basis, and MP2 in a quadruple-zeta one, in the DFT code (25 atoms): 92 s on one H200.", "CCSD(T) in a triple-zeta basis, and MP2 in a quadruple-zeta one, in the DFT code (21 atoms): 235 s on one H100.", "PBE0 single points without and with spin–orbit coupling, in the DFT code (4 atoms): 5 s on 4 vCPUs (AMD EPYC).", "CCSD(T) in a triple-zeta basis, and MP2 in a quadruple-zeta one, in the DFT code (4 atoms): 17 s on 4 vCPUs (AMD EPYC).", "PBE0-D3(BJ) single points of the two unrelaxed fragments, in the DFT code (21 atoms): 78 s on 8 vCPUs (AMD EPYC)."]}